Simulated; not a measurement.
{"formula": "SnS", "space_group": "P2_12_12_1", "property": "refractive index and optical absorption", "method": {"name": "r²SCAN+rVV10 by independent particles, moved to HSE06's gap, without excitons, local fields, phonons or spin–orbit coupling", "program": "dft", "known_error": "In our tests on 54 crystals with direct gaps over 1.2 eV, it missed the refractive index measured below the gap by 3% on average, while Abbe numbers were about a quarter too high, and absorption near the edge was often only half the measured."}, "notes": ["The onsets share the error of HSE06's gap. In our tests on 150 semiconductors to which it gave 1 to 4 eV, HSE06 missed the measured gap by 0.3 eV on average, and was up to about 1 eV too narrow in ionic ones.", "Coordinates of k are in the reciprocal axes of the conventional cell.", "The remaining notes are on the crystal's structure and ground state.", "The gap in r²SCAN+rVV10 is typically 20 to 30% too narrow, by our tests."], "caution": "Some of these results are doubtful; see the notes after them.", "values": {"refractive_index_at_long_wavelengths": 3.29, "electronic_permittivity": 10.8, "refractive_index_at_589_nm": 4.25, "refractive_index_at_589_nm_by_polarisation": {"along a": 3.92, "along b": 4.31, "along c": 4.52}, "birefringence_at_long_wavelengths": 0.189, "birefringence_at_589_nm": 0.606, "abbe_number": null, "onset_of_direct_absorption_at_1_per_μm_eV": 1.94, "onset_above_band_gap_eV": 0.17, "onset_of_direct_absorption_at_10_per_μm_eV": 2.17, "direct_absorption_at_589_nm_per_μm": 7.5, "efficiency_of_an_ideal_solar_cell_0.5_μm_thick_by_direct_absorption_percent": 21.9}, "measured": ["Measured on SnS (Pnma): electronic permittivity 19 (single crystal, along b, 300 K, oscillator fit to polarised far-infrared reflectivity).", "Measured on SnS (Pnma): electronic permittivity 14 (single crystal, along c, 300 K, oscillator fit to polarised far-infrared reflectivity).", "Measured on SnS (orthorhombic): refractive index 3.6 (single crystal, infrared, extrapolated to zero wavelength, excluding lattice and free-carrier parts, infrared reflection)."], "structure": {"cell": {"a": 5.95, "b": 6.033, "c": 11.292}, "sites": [["Sn", "4a", 0.2139, 0.0031, 0.0282], ["Sn", "4a", 0.2376, 0.4336, 0.7246], ["S", "4a", 0.146, 0.405, 0.9539], ["S", "4a", 0.163, 0.1452, 0.2512]], "relaxed_in": "r²SCAN+rVV10", "starting_structure": "a calculated one from the Alexandria database"}, "ground_state": {"method": "r²SCAN+rVV10", "program": "dft", "energy_above_hull_meV_per_atom": 24, "magnetic_order": "none"}, "notes_on_the_results": {"notes": ["Every transition is moved up by 0.28 eV, which makes the least direct gap 1.87 eV, as in HSE06. The band gap in HSE06 is 1.77 eV, and without phonons nothing is absorbed between the two.", "The transition across r²SCAN+rVV10's least direct gap, at a point near k = (0.4, 0.28, 0), is weak: its Kane energy 2|p|²/m is 0.16 eV, as a mean over polarisations (0.06 along a, 0.36 along b and 0.07 along c). The first transition at that point whose mean Kane energy is 1 eV or more lies 0.32 eV higher.", "Some polarisation reaches 1 per μm at 1.92 eV, and at 2.05 eV all of them do, a spread of 0.13 eV. By axis, it is first reached at 2.05 eV along a, 1.92 eV along b and 1.97 eV along c.", "Up to 9 eV, the mean ε₂, smoothed by 0.1 eV, has a peak of 16 at 4.2 eV.", "Light of 589 nm lies above the direct gap, so the index there is the real part of a complex one, which we haven't tested and which can change fast with the wavelength. The mean index rises by 0.3849 from 656 to 486 nm, for an Abbe number of 8.5, which doesn't count, since the crystal absorbs at or near those wavelengths.", "Sunlight (AM1.5G) offers 20.5 mA/cm² above the band gap of 1.77 eV, of which a film 500 nm thick on a mirror, with no reflection at its front, absorbs 16.2 by direct transitions. With only the radiative loss of a perfect absorber with that gap, a film's efficiency would be 21.9%.", "Spin–orbit coupling, which is left out, narrows the least direct gap by 0.07 eV, and may move the onsets by as much.", "The remaining notes are on the crystal's structure and ground state.", "The crystal lies 24 meV per atom above another structure of this formula, a measured one (COD 8104281) in space group Pnma."]}, "run_times": {"this_property": ["HSE06 single point with band energies (16 atoms, 75 k-points, bands at 11 k-points): 40 s on 32 vCPUs (AMD EPYC).", "r²SCAN+rVV10 single point with independent-particle optics (16 atoms, 48 k-points, 24-point k-mesh for the optics, 154 bands, k·p interpolation between the k-points): 62 s on 4 vCPUs (AMD EPYC).", "r²SCAN+rVV10 single point with independent-particle optics (16 atoms, 48 k-points, 1 k-point for the optics, 29 empty bands): 41 s on 4 vCPUs (AMD EPYC).", "Together these used 28 vCPU-minutes."]}}